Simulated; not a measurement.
{"formula": "GaAl7", "space_group": "Fm-3m", "property": "orbital make-up of the electronic states", "method": {"name": "r²SCAN, with Löwdin's projections of the states", "program": "our DFT code", "known_error": "In our tests on 61 crystals, our DFT code and VASP agreed within 0.05 eV on a centre and 1 point on a share nine times in ten, but another choice of orbitals often changes a share by 10 to 60% of itself, and typically moves a centre by 0.1 eV, or by 0.3 for an early metal's d and 0.7 for a metal's p."}, "notes": ["Our DFT code projects the states on free atoms' orbitals, made orthogonal by Löwdin's method, and our own script averages over energy, so counts and shares are approximate.", "A shell's centre is the mean energy of the middle 80% of its filled states, over all its element's atoms, and its marks are the means around their 10% and 90% points. Its count includes its share of the bonds, so a formally empty shell has one too.", "Energies are from the Fermi level, and states are counted down to −17 eV. A shell may have gaps between its marks, so its centre is a mean and needn't be a level. Weight in a distant band can pull a mark far out, and the centre too.", "Densities of states are of both spins, and are converged to about 5%, except beside narrow peaks and in dips. Those at the Fermi level are averaged over about 0.1 eV, so beside a steep edge they take in its tail.", "The rest of the states lies in shells that aren't named, such as most elements' outer s, or in no orbital, as between the atoms."], "structure": {"cell": {"a": 7.998}, "sites": [["Ga", "4a", 0, 0, 0], ["Al", "4b", 0.5, 0.5, 0.5], ["Al", "24d", 0, 0.25, 0.25]], "relaxed_in": "r²SCAN", "starting_structure": "a calculated one from the Alexandria database"}, "values": {"filled_shells": {"Ga 4s": {"electrons_per_atom": 1.1, "centre_eV": -6.05, "lower_mark_eV": -10.7, "upper_mark_eV": -1.3}, "Ga 4p": {"electrons_per_atom": 2.2, "centre_eV": -4.43, "lower_mark_eV": -9.0, "upper_mark_eV": -0.9}, "Al 3p": {"electrons_per_atom": 2.0, "centre_eV": -4.65, "lower_mark_eV": -9.4, "upper_mark_eV": -0.9}}, "states_at_the_fermi_level_per_eV_per_atom": 0.41, "mean_states_per_eV_per_atom_in_ranges_from_the_fermi_level": {"−1.5 to 0 eV": 0.35, "−0.3 to 0 eV": 0.37, "0 to 0.3 eV": 0.39, "0 to 1.5 eV": 0.39}, "shares_at_the_fermi_level_percent": {"Al 3p": 58, "Ga 4p": 7, "Ga 4s": 3, "the rest": 32}, "states_at_the_fermi_level_per_eV_per_atom_of_its_element": {"Ga 4s": 0.11, "Ga 4p": 0.23, "Al 3p": 0.27}}, "ground_state": {"method": "r²SCAN", "program": "our DFT code", "energy_above_hull_meV_per_atom": 29, "magnetic_order": "none"}, "notes_on_the_results": {"notes": ["Within 1.5 eV of the Fermi level the density of states, per eV and atom and averaged over about 0.1 eV, is highest (0.43) at +0.90 eV. Within 1.5 eV of the Fermi level it is lowest (0.25) at −0.55 eV."]}, "run_times": {"this_property": ["Our DFT code, r²SCAN single point with density of states (8 atoms, 8×8×8 k-mesh, 14×14×14 k-mesh for the density of states): 13 s on 4 vCPUs (AMD EPYC)."]}}